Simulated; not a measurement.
{"formula": "WPd6Cu", "space_group": "P4/mmm", "property": "Bader charges", "method": {"name": "r²SCAN, with Bader's analysis of the density", "program": "our DFT code", "known_error": "In our tests on over 100 crystals, our DFT code's and VASP's mean charges of an element differed by 0.01 e in the median, and by about 0.3 e at most, in perchlorates, where our DFT code's match a calculation with all the electrons."}, "notes": ["Sites are numbered by element in the order of the structure's list, and are given only where an element's atoms differ by 0.05 e or more.", "A Bader charge is not an oxidation state: in a salt it's usually smaller, and in an alloy it also counts how the atoms share the space.", "Our own script averages the atoms' charges, and gives any maximum of the density on a bond between two like atoms of a non-metal or metalloid to those atoms.", "Electrons between the atoms, as in an electride, count as an atom's unless the density has a maximum there.", "The values leave out spin–orbit coupling."], "caution": "The crystal's structure or ground state is in some doubt; see the notes after the results.", "structure": {"cell": {"a": 3.891, "c": 7.674}, "sites": [["W", "1a", 0, 0, 0], ["Pd", "1c", 0.5, 0.5, 0], ["Pd", "1d", 0.5, 0.5, 0.5], ["Pd", "4i", 0, 0.5, 0.2453], ["Cu", "1b", 0, 0, 0.5]], "relaxed_in": "r²SCAN", "starting_structure": "a calculated one from the Alexandria database"}, "values": {"mean_charges_e": {"W": 1.21, "Pd": -0.24, "Cu": 0.23}, "charges_of_unlike_sites_e": {"Pd1": -0.31, "Pd2": -0.17, "Pd3": -0.24}, "mean_basin_volumes_Å3": {"W": 13.6, "Pd": 15.1, "Cu": 11.8}}, "ground_state": {"method": "r²SCAN", "program": "our DFT code", "energy_above_hull_meV_per_atom": 18, "magnetic_order": "none"}, "notes_on_the_results": {"notes": ["The remaining notes are on the crystal's structure and ground state.", "Another structure of this formula, one built by analogy with a form of TiPd₆Cu, in space group P4/mmm too but with its atoms arranged differently, lies 17 meV per atom below the crystal."]}, "run_times": {"this_property": ["Our DFT code, r²SCAN single point with Bader charges (8 atoms, 810 k-points): 30 s on 4 vCPUs (AMD EPYC)."]}}